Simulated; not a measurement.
{"formula": "Nb2Ru3Ge2", "space_group": "R3m", "property": "Raman spectrum", "method": {"name": "harmonic modes at Γ, from force constants, Born charges and Raman tensors by perturbation theory in r²SCAN, with Placzek's formula for a powder's areas at 532 nm and 300 K, off resonance", "program": "The DFT code, with our own scripts for the modes, their symmetries and their areas", "known_error": "In our tests on 40 insulators, half of 110 measured Raman lines were met within 1.4%, and nine in ten within 7%."}, "notes": ["Strongest means of largest area. Widths aren't calculated, and a narrow line may stand taller.", "Only a few kinds of bond are examined in naming a mode's motion, so it may also stretch others.", "Stability away from Γ wasn't calculated.", "The remaining notes are on the crystal's structure and ground state.", "In an intermetallic compound, boride, carbide or silicide of a transition metal, the gap in r²SCAN can be too wide as well as too narrow."], "caution": "Some of these results are doubtful; see the notes after them.", "structure": {"cell": {"a": 4.29, "c": 20.887}, "sites": [["Nb", "3a", 0, 0, 0], ["Nb", "3a", 0, 0, 0.4899], ["Ru", "3a", 0, 0, 0.1223], ["Ru", "3a", 0, 0, 0.6185], ["Ru", "3a", 0, 0, 0.8713], ["Ge", "3a", 0, 0, 0.2527], ["Ge", "3a", 0, 0, 0.7411]], "relaxed_in": "r²SCAN", "starting_structure": "a calculated one from the Open Quantum Materials Database"}, "values": {"lines_allowed_by_symmetry": 12, "strongest_line_cm-1": null, "strongest_line_percent_of_area": null, "strongest_line_efficiency_1e-9_per_cm_per_sr": null, "total_efficiency_1e-9_per_cm_per_sr": null, "lines": [{"frequency_cm-1": 129, "symmetry": "E", "area_percent_of_strongest": null, "kinetic_energy_and_motion": "Ru 48%, Nb 36%, Ge 16%"}, {"frequency_cm-1": 156, "symmetry": "E", "area_percent_of_strongest": null, "kinetic_energy_and_motion": "Ge 56%, Ru 24%, Nb 20%"}, {"frequency_cm-1": 169, "symmetry": "A1", "area_percent_of_strongest": null, "kinetic_energy_and_motion": "Ge 82%, Nb 15%; stretches Ru–Ge"}, {"frequency_cm-1": 189, "symmetry": "A1", "area_percent_of_strongest": null, "kinetic_energy_and_motion": "Ru 65%, Nb 27%"}, {"frequency_cm-1": 192, "symmetry": "E", "area_percent_of_strongest": null, "kinetic_energy_and_motion": "Ge 48%, Nb 45%"}, {"frequency_cm-1": 210, "symmetry": "A1", "area_percent_of_strongest": null, "kinetic_energy_and_motion": "Ge 68%, Nb 21%; stretches Ru–Ge"}, {"frequency_cm-1": 216, "symmetry": "E", "area_percent_of_strongest": null, "kinetic_energy_and_motion": "Nb 57%, Ru 33%"}, {"frequency_cm-1": 222, "symmetry": "A1", "area_percent_of_strongest": null, "kinetic_energy_and_motion": "Ru 49%, Nb 40%"}, {"frequency_cm-1": 227, "symmetry": "E", "area_percent_of_strongest": null, "kinetic_energy_and_motion": "Ru 88%"}, {"frequency_cm-1": 232, "symmetry": "E", "area_percent_of_strongest": null, "kinetic_energy_and_motion": "Ru 51%, Ge 43%; stretches Ru–Ge"}, {"frequency_cm-1": 244, "symmetry": "A1", "area_percent_of_strongest": null, "kinetic_energy_and_motion": "Ru 70%, Nb 30%"}, {"frequency_cm-1": 249, "symmetry": "A1", "area_percent_of_strongest": null, "kinetic_energy_and_motion": "Ru 54%, Nb 38%"}], "optical_modes_by_where_symmetry_allows_them": {"Raman and infrared": "6A1 + 6E"}, "mean_electronic_permittivity": 27.46}, "ground_state": {"method": "r²SCAN", "program": "dft", "energy_above_hull_meV_per_atom": 0, "magnetic_order": "none"}, "notes_on_the_results": {"notes": ["In r²SCAN the crystal has almost no gap, so any laser would be in resonance. So the lines' areas are unsettled, and nothing that rests on them counts as a value.", "By the unsettled areas, the line of largest area, at 192 cm⁻¹ and of symmetry E, has an efficiency of 5990 × 10⁻⁹ per cm and steradian, and 19% of the area of all the transverse lines. Together, they have 32215 × 10⁻⁹ per cm and steradian.", "The line at 129 cm⁻¹ is 99% as strong as the strongest, so a small error could make them change places.", "For the three strongest lines by the unsettled areas, the sites with at least 15% of the kinetic energy are: Nb1 (39%) and Ge2 (36%) in the E line at 192 cm⁻¹; Ru2 (24%), Ru1 (21%), Nb2 (18%) and Nb1 (17%) in the E line at 129 cm⁻¹; Nb1 (30%), Ru2 (24%), Ru3 (24%) and Ru1 (22%) in the A1 line at 244 cm⁻¹. An element's sites are numbered in the structure's order.", "With a least direct gap of only 0.89 eV in r²SCAN, the Raman strengths are rough, and in our test a gap of 1.2 eV gave ZnO the wrong strongest line. They grow fast as a gap narrows, so any error in the gap shows in them, and a laser of 2.33 eV that is near the real gap, or above it, gives other strengths, by resonance.", "Polar modes are given at their transverse frequencies, with only the Raman area that is scattered within about 15 cm⁻¹ of those. Their longitudinal and oblique waves scatter at other frequencies, up to 307 cm⁻¹, and are left out of the lines, the total and the shares."]}, "run_times": {"this_property": ["r²SCAN DFPT Γ-point phonons, permittivity and Born charges with their ground state (7 atoms, 196 k-points, further k-points of its own for the field's response): 30 s on 16 vCPUs (AMD EPYC).", "r²SCAN DFPT Raman tensors and χ⁽²⁾ with their ground state (7 atoms, 6×6×6 k-mesh, 11×11×11 k-mesh for the density and further k-points of its own for the field's response): 2.0 min on 16 vCPUs (AMD EPYC).", "Together these used 40 vCPU-minutes."]}}